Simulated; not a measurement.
{"material": "amorphous SiO₂/largely crystalline HfO₂ with an oxide layer of 50% Be and 50% Ge", "family": "dipole layers between amorphous silica and largely crystalline hafnia", "design": {"dopant": "Be", "codopant": "Ge", "share": 50}, "added_cations_1e14_per_cm2": {"Be": 3.63, "Ge": 3.63}, "method": "Learned potentials made this structure. NEP89 quenched the two films, and PET-MAD relaxed them, and then, with every mass set to 25 u, melted the middle of the stack at 5000 K, held it at 3200 K for 4.5 ps, cooled it to 1400 K in 9 ps and then to 100 K, and relaxed it. r²SCAN at 500 eV (PAW, Γ point, dipole correction) then relaxed it for up to 12 steps, towards 0.12 eV/Å. Atoms tagged 0 stayed where the potentials put them, and those tagged 2 moved as one body. The undoped stacks' and crystalline oxides' values were calculated beforehand in the DFT code, with the same PAW files. A threshold shift is the vacuum step of a blank, which is the same stack with a layer of HfO₂, less this stack's.", "check_against_measurements": "This method missed its check: for six elements, differences between mean shifts were 0.32 V off, where 0.25 was allowed and predicting no change gives 0.44. That supports a large change's direction, and not its size. The other quantities are unchecked. No measured shift was compared for Be. No measured shift was compared for Ge.", "limits": "There is no silicon channel, gate metal or fixed charge, and the layer was put at the interface by hand. The potentials have no explicit long-range electrostatics. PET-MAD's energies favour large dipoles more than r²SCAN's do, so it probably exaggerates differences between layers. The slab's free faces can set its gap. The melt's height is fixed by an assumed volume for each oxide, which the added thickness mostly repeats.", "note": "This is one small glass. Its step scatters from glass to glass by 0.6 to 1.2 V, depending on the layer, so only the mean of many is a prediction. A state's shares are as the DFT code divides it among the atoms, and another division would give other shares.", "zero_of_the_shifts": "The blank only adds HfO₂ to HfO₂, which should shift nothing, yet its vacuum step lies 0.26 ± 0.05 V from that of the stack with no layer, for an unknown cause. So the zero of these shifts is unsure by about that much, and those from the blank were mostly more negative than the measured ones.", "threshold_shift_of_all_cells_V": {"mean": 0.158, "standard_error": 0.072, "cells": 126, "mean_from_the_stack_with_no_layer": 0.423}, "r2SCAN": {"vacuum_step_hafnia_less_silica_eV": -1.791, "slab_gap_eV": 3.986, "highest_filled_state_shares": {"O": 0.94, "Si": 0.02, "Hf": 0.01, "Ge": 0.01, "Be": 0.02}, "lowest_empty_state_shares": {"O": 0.39, "Si": 0.0, "Hf": 0.61, "Ge": 0.0, "Be": 0.0}, "threshold_shift_V": 0.995, "largest_force_left_eV_per_angstrom": 0.354, "dopants": {"Be": {"effective_coordination_number": 3.19, "oxygen_bond_angstrom": 1.603, "share_of_its_oxygens_on_Si": 0.23, "share_of_its_oxygens_on_Hf": 0.69}, "Ge": {"effective_coordination_number": 4.02, "oxygen_bond_angstrom": 1.766, "share_of_its_oxygens_on_Si": 0.27, "share_of_its_oxygens_on_Hf": 0.47}}, "Si_O_Si_bridges": 43, "oxygens_on_one_Si": 10, "O_O_bonds": 0}, "structure_from_the_learned_potentials": {"cell_angstrom": [10.5, 10.5, 28.0], "elements": "O Si O O Si O O O Si O O O Si Si O O Si O O Si Si Si O O O O O O O Si Si O O Si O Si Si O Si O O O O O O O Si O O Si O Si O Si O Si O O O Si O O O Si O O Si Si O O O O O O Hf O O Hf O Hf O Hf O O Hf O O O O O O Hf O O Hf Hf O O Hf O Hf O O O O O O Hf Hf Hf O Hf O Hf Hf O Hf O O O O Hf O O O Hf Hf O O Hf O O O Hf O O Hf O O O Hf O O O O O O Ge O Ge O O Be O O Be O O Ge O Be Be Ge O", "tags": "11101001111001111000000001101101110011010000100011111010011010010000101122212222121121212211212111112211211111222112112211221221122212111222122111111111111111111111", "positions_angstrom": [[8.109, 9.327, 12.44], [9.599, 9.126, 11.862], [5.949, 6.141, 9.028], [5.727, 4.44, 7.197], [3.132, 9.18, 9.896], [9.86, 3.636, 5.797], [4.069, 10.345, 7.536], [7.361, 8.009, 10.363], [10.129, 3.143, 15.207], [6.848, 3.803, 9.516], [5.836, 10.022, 11.271], [3.89, 1.062, 5.193], [5.192, 7.603, 5.981], [5.909, 1.111, 11.054], [10.111, 7.608, 12.196], [3.158, 5.906, 9.128], [1.741, 6.731, 9.063], [2.062, 2.992, 5.546], [9.553, 6.292, 5.955], [6.739, 4.906, 8.354], [4.602, 10.347, 5.99], [10.162, 10.208, 6.423], [0.714, 2.523, 7.733], [4.682, 3.587, 5.109], [3.867, 2.398, 7.452], [5.979, 7.895, 12.845], [2.284, 1.073, 12.426], [0.279, 1.008, 5.626], [8.985, 2.376, 9.09], [8.44, 8.612, 9.281], [3.622, 2.554, 5.832], [1.98, 8.345, 9.048], [5.287, 1.927, 12.311], [6.75, 8.739, 11.732], [6.201, 0.14, 6.158], [4.479, 6.776, 8.825], [0.612, 6.396, 11.896], [0.805, 1.629, 10.105], [4.22, 1.172, 8.478], [2.174, 3.509, 11.833], [7.399, 4.626, 5.221], [4.439, 8.884, 5.283], [8.222, 4.952, 7.668], [5.248, 6.187, 5.186], [5.373, 1.548, 9.537], [1.017, 6.368, 7.662], [5.783, 4.693, 5.604], [9.318, 7.638, 8.291], [10.49, 5.063, 12.565], [9.57, 3.734, 12.595], [3.242, 0.301, 9.614], [1.334, 2.123, 11.59], [0.192, 10.102, 12.495], [8.778, 4.847, 6.121], [7.149, 7.285, 15.256], [7.301, 9.563, 6.661], [8.658, 9.953, 5.882], [9.003, 3.59, 14.119], [2.667, 8.987, 11.432], [10.303, 7.266, 7.046], [7.45, 1.587, 10.97], [10.142, 0.188, 7.977], [4.367, 7.405, 7.352], [7.975, 2.913, 10.231], [7.586, 9.566, 8.263], [0.325, 8.695, 6.393], [10.347, 1.604, 8.744], [0.586, 2.57, 6.118], [8.539, 3.901, 11.384], [6.732, 8.081, 6.258], [9.522, 9.357, 10.244], [4.418, 8.156, 9.738], [8.702, 9.474, 20.877], [5.202, 6.752, 21.076], [1.703, 8.226, 22.462], [7.007, 8.205, 19.118], [3.444, 1.83, 22.885], [10.449, 0.389, 21.355], [5.195, 4.222, 20.879], [10.449, 5.638, 21.362], [8.685, 5.888, 17.519], [5.204, 8.225, 22.466], [3.473, 4.939, 19.148], [1.044, 3.811, 14.81], [6.95, 0.388, 21.363], [3.453, 0.022, 19.21], [6.948, 1.827, 22.891], [8.537, 0.755, 17.433], [10.452, 9.521, 22.829], [1.7, 6.751, 21.074], [10.384, 8.244, 18.714], [8.761, 4.254, 18.696], [1.699, 1.502, 21.07], [4.828, 7.676, 17.923], [8.696, 2.974, 22.466], [1.588, 9.506, 18.409], [3.07, 10.394, 16.878], [6.248, 2.03, 15.288], [6.615, 1.464, 17.148], [10.431, 2.396, 12.385], [1.696, 2.974, 22.463], [6.955, 9.521, 22.839], [0.841, 6.246, 10.312], [9.226, 9.623, 14.802], [3.452, 7.082, 22.885], [5.64, 10.174, 16.893], [1.99, 2.139, 17.974], [5.296, 4.065, 18.694], [10.431, 1.575, 17.584], [3.515, 6.427, 16.812], [10.449, 1.827, 22.887], [3.45, 5.638, 21.36], [8.701, 6.752, 21.075], [2.426, 4.449, 13.609], [1.62, 3.996, 18.801], [8.699, 1.505, 21.073], [0.206, 6.679, 17.478], [10.463, 0.226, 19.238], [3.454, 9.524, 22.837], [10.453, 7.079, 22.89], [10.29, 2.93, 19.112], [8.672, 9.55, 18.722], [5.207, 9.472, 20.88], [5.2, 1.501, 21.077], [6.873, 5.419, 19.228], [8.703, 8.225, 22.463], [6.949, 5.637, 21.364], [0.062, 5.421, 19.205], [4.642, 8.157, 15.307], [3.449, 0.388, 21.36], [6.94, 4.27, 22.84], [1.706, 9.473, 20.876], [0.493, 10.178, 16.858], [5.196, 2.976, 22.465], [6.838, 0.248, 19.196], [9.708, 3.466, 16.765], [5.3, 9.388, 18.828], [8.691, 4.224, 20.882], [6.954, 7.078, 22.891], [1.697, 4.223, 20.88], [6.86, 6.858, 17.606], [10.442, 4.27, 22.836], [3.445, 4.273, 22.837], [5.284, 5.322, 17.097], [4.289, 0.377, 14.336], [7.151, 3.102, 18.24], [2.113, 7.767, 17.537], [8.739, 8.111, 15.415], [4.727, 2.204, 17.952], [1.926, 9.884, 12.714], [1.762, 5.272, 17.223], [3.01, 6.174, 14.898], [10.269, 10.469, 15.471], [3.973, 3.391, 14.221], [2.262, 8.886, 14.106], [3.374, 1.241, 17.916], [2.023, 6.446, 12.725], [8.23, 8.446, 17.1], [4.983, 1.983, 14.043], [10.38, 1.54, 15.404], [2.499, 7.35, 13.944], [5.925, 7.774, 14.354], [4.244, 9.816, 15.712], [10.158, 7.099, 15.615]]}, "structure_after_r2SCAN": {"cell_angstrom": [10.5, 10.5, 28.0], "elements": "O Si O O Si O O O Si O O O Si Si O O Si O O Si Si Si O O O O O O O Si Si O O Si O Si Si O Si O O O O O O O Si O O Si O Si O Si O Si O O O Si O O O Si O O Si Si O O O O O O Hf O O Hf O Hf O Hf O O Hf O O O O O O Hf O O Hf Hf O O Hf O Hf O O O O O O Hf Hf Hf O Hf O Hf Hf O Hf O O O O Hf O O O Hf Hf O O Hf O O O Hf O O Hf O O O Hf O O O O O O Ge O Ge O O Be O O Be O O Ge O Be Be Ge O", "tags": "11101001111001111000000001101101110011010000100011111010011010010000101122212222121121212211212111112211211111222112112211221221122212111222122111111111111111111111", "positions_angstrom": [[8.045, 9.369, 12.284], [9.558, 9.077, 11.853], [5.943, 6.132, 9.034], [5.727, 4.44, 7.197], [3.149, 9.184, 9.94], [9.86, 3.636, 5.797], [4.069, 10.345, 7.536], [7.384, 7.975, 10.267], [9.848, 2.851, 14.995], [6.796, 3.763, 9.466], [5.823, 10.012, 11.159], [3.89, 1.062, 5.193], [5.192, 7.603, 5.981], [5.887, 1.101, 10.981], [9.98, 7.523, 12.158], [3.151, 5.917, 9.139], [1.729, 6.729, 9.077], [2.062, 2.992, 5.546], [9.553, 6.292, 5.955], [6.739, 4.906, 8.354], [4.602, 10.347, 5.99], [10.162, 10.208, 6.423], [0.714, 2.523, 7.733], [4.682, 3.587, 5.109], [3.867, 2.398, 7.452], [5.967, 7.773, 12.601], [2.13, 1.108, 12.431], [0.279, 1.008, 5.626], [8.978, 2.354, 9.106], [8.476, 8.629, 9.255], [3.622, 2.554, 5.832], [1.964, 8.347, 9.138], [5.086, 1.865, 12.159], [6.724, 8.715, 11.584], [6.201, 0.14, 6.158], [4.479, 6.776, 8.825], [0.57, 6.38, 11.884], [0.817, 1.536, 10.057], [4.22, 1.172, 8.478], [2.051, 3.512, 11.711], [7.399, 4.626, 5.221], [4.439, 8.884, 5.283], [8.222, 4.952, 7.668], [5.248, 6.187, 5.186], [5.44, 1.525, 9.446], [1.017, 6.368, 7.662], [5.783, 4.693, 5.604], [9.318, 7.638, 8.291], [10.492, 5.013, 12.583], [9.478, 3.739, 12.484], [3.277, 0.304, 9.641], [1.24, 2.123, 11.515], [0.164, 9.965, 12.601], [8.778, 4.847, 6.121], [6.812, 6.91, 15.004], [7.301, 9.563, 6.661], [8.658, 9.953, 5.882], [8.792, 3.495, 13.934], [2.738, 9.031, 11.508], [10.303, 7.266, 7.046], [7.404, 1.66, 11.029], [10.142, 0.188, 7.977], [4.367, 7.405, 7.352], [7.94, 2.926, 10.198], [7.586, 9.566, 8.263], [0.325, 8.695, 6.393], [10.347, 1.604, 8.744], [0.586, 2.57, 6.118], [8.517, 4.02, 11.248], [6.732, 8.081, 6.258], [9.571, 9.339, 10.236], [4.416, 8.152, 9.747], [8.265, 9.116, 20.588], [4.765, 6.394, 20.787], [1.266, 7.868, 22.173], [6.555, 7.858, 18.792], [3.007, 1.472, 22.597], [10.012, 0.031, 21.067], [4.758, 3.864, 20.59], [10.012, 5.28, 21.074], [8.255, 5.499, 17.234], [4.767, 7.867, 22.177], [3.051, 4.633, 18.777], [0.813, 3.444, 14.662], [6.513, 0.03, 21.074], [3.022, -0.324, 18.95], [6.511, 1.469, 22.602], [8.126, 0.369, 17.16], [10.015, 9.163, 22.54], [1.263, 6.393, 20.785], [9.958, 7.915, 18.482], [8.329, 3.882, 18.424], [1.262, 1.144, 20.781], [4.395, 7.31, 17.616], [8.259, 2.616, 22.178], [1.178, 9.166, 18.146], [2.708, 10.024, 16.631], [5.944, 1.759, 15.056], [6.209, 1.066, 16.872], [10.28, 2.375, 12.204], [1.26, 2.616, 22.174], [6.518, 9.163, 22.55], [0.804, 6.218, 10.303], [8.873, 9.234, 14.585], [3.015, 6.724, 22.597], [5.23, 9.812, 16.584], [1.572, 1.756, 17.71], [4.921, 3.657, 18.422], [10.0, 1.2, 17.308], [3.052, 5.9, 16.898], [10.012, 1.469, 22.598], [3.013, 5.28, 21.072], [8.264, 6.394, 20.786], [2.159, 4.341, 13.571], [1.138, 3.582, 18.541], [8.262, 1.147, 20.785], [-0.254, 6.336, 17.263], [10.04, -0.128, 18.957], [3.017, 9.166, 22.548], [10.016, 6.721, 22.601], [9.854, 2.543, 18.87], [8.24, 9.182, 18.444], [4.77, 9.114, 20.592], [4.763, 1.143, 20.788], [6.466, 5.05, 18.957], [8.266, 7.867, 22.175], [6.512, 5.279, 21.075], [-0.408, 5.052, 18.96], [4.372, 7.929, 14.798], [3.012, 0.03, 21.071], [6.503, 3.912, 22.551], [1.269, 9.115, 20.587], [0.12, 9.835, 16.568], [4.759, 2.618, 22.176], [6.398, -0.113, 18.919], [9.372, 3.128, 16.546], [4.855, 9.054, 18.492], [8.254, 3.866, 20.593], [6.517, 6.72, 22.602], [1.26, 3.865, 20.591], [6.449, 6.491, 17.294], [10.005, 3.912, 22.548], [3.008, 3.915, 22.548], [4.923, 4.921, 16.861], [3.899, 0.231, 14.074], [6.738, 2.71, 17.988], [1.689, 7.364, 17.434], [8.41, 7.71, 15.162], [4.312, 1.824, 17.676], [1.922, 9.911, 12.744], [1.215, 4.867, 17.008], [2.682, 5.932, 14.94], [9.912, 10.135, 15.174], [3.684, 3.231, 14.125], [2.148, 8.832, 14.17], [2.966, 0.874, 17.622], [1.982, 6.462, 12.698], [7.905, 8.034, 16.848], [4.662, 1.821, 13.853], [9.968, 1.223, 15.127], [2.539, 7.236, 13.981], [5.704, 7.549, 14.061], [3.732, 9.477, 15.299], [9.826, 6.705, 15.358]]}, "run_times": ["melt and quench of 2 cells with the learned potential PET-MAD, 64 runs (164 atoms): 3,076 to 6,267 s each on 4 vCPUs (AMD EPYC).", "r²SCAN relaxation, 128 runs (164 atoms): 103 to 547 s each on 16 vCPUs (AMD EPYC, Intel Xeon).", "HSE06 single point, 4 runs (164 atoms): 415 to 1,285 s each on 16 vCPUs (AMD EPYC, Intel Xeon)."]}